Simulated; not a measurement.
{"material": "amorphous Y₀.₆Ga₀.₄O₀.₉₁N₀.₃₉ on 4H-SiC", "family": "amorphous insulators on GaN and silicon carbide", "design": {"channel": "4H-SiC", "host": "Y", "guest": "Ga", "share": 0.4, "nitrogen": 0.3}, "what": "one cell of amorphous Y₀.₆Ga₀.₄O₀.₉₁N₀.₃₉", "formula": "Ga20Y30N20O45", "method": "Quenched from the melt with the learned potential PET-MAD, which also gave the vibrations, and relaxed with its cell in r²SCAN (our DFT code). The gap with vibrations is from one snapshot, so its difference from the gap at rest is noisy. A gap is at Γ. It passes over one filled level for every 20 anions, and up to as many empty ones that are spread over fewer than ten atoms. The optical permittivity is from r²SCAN in VASP.", "check_against_measurements": {"summary": "Barriers for holes were compared with 18 photoemission values from three groups, mostly of simple oxides on GaN. A change of insulator within one group's values was 0.63 eV off, against 1.03 eV for predicting no change, but among the metal oxides alone it was hardly better than predicting no change. Barriers for electrons failed the same check (1.6 eV off, no better than no change), and oxynitrides, the interface's own dipole and the other properties are unchecked.", "properties": {"barrier for holes": {"bar": "missed, with an error in a change of 0.63 eV, where 0.5 was allowed and predicting no change gives 1.03", "least_change_taken_as_resolved": "0.65 eV"}}, "failed": {"barrier for electrons": "an error in a change of 1.63 eV, against a bar of 0.50 and 1.60 for predicting no change"}}, "known_limit": "Against 12 measured cases on GaN and SiC, ten of this method's conduction edges were within about 0.8 eV, as often high as low. MgO's was about 3 eV too low, and that of an oxide of Al and Ti 1.5 eV too high. So a change in the barrier for electrons between insulators was no better than predicting none.", "caveats": ["By our own rule, a cell is partly crystallised if its cations' strongest Bragg peak is over half a perfect crystal's. Glassy ones have 0.15 to 0.4 of it, and some lie between.", "The hybrid's gaps of these glasses can miss those of real films by about 2 eV either way. Silica's is 9.9 eV against a measured 8.9 (Afanas'ev and Stesmans, 2000), and MgO's barriers on GaN are 2.3 eV for holes and 0.1 for electrons, against a measured 1.2 and 2.8 (Supardan and colleagues, 2019)."], "quench_ps": 13.8, "partly_crystallised": false, "density_g_cm3": 5.103, "optical_permittivity_zz": 4.412, "gap_ev": {"r2scan": 2.549, "hse06": 3.354, "dielectric_dependent_pbe0": 3.893, "dielectric_dependent_pbe0_with_vibrations": 3.689}, "cations": {"Ga": {"anions_around": 3.9, "median_bond_angstrom": 1.9}, "Y": {"anions_around": 6.1, "median_bond_angstrom": 2.332}}, "largest_force_left_ev_angstrom": 0.045, "structure_from_learned_potential": {"lattice_angstrom": [[11.83, 0.0, 0.0], [0.0, 11.83, 0.0], [0.0, 0.0, 11.83]], "sites_fractional": [["Y", 0.9868, 0.514, 0.1849], ["Ga", 0.004, 0.01, 0.3028], ["Ga", 0.1217, 0.9253, 0.5533], ["Ga", 0.1229, 0.1965, 0.9254], ["Y", 0.6078, 0.5159, 0.6284], ["O", 0.6299, 0.4749, 0.9666], ["O", 0.2697, 0.3085, 0.2594], ["N", 0.4751, 0.2747, 0.0591], ["Y", 0.8058, 0.5396, 0.9071], ["Y", 0.5018, 0.9881, 0.6578], ["O", 0.1071, 0.0538, 0.8651], ["N", 0.9446, 0.7118, 0.8048], ["Ga", 0.3359, 0.3239, 0.9866], ["O", 0.0792, 0.6397, 0.3381], ["O", 0.9655, 0.1909, 0.9474], ["O", 0.0617, 0.891, 0.4086], ["O", 0.442, 0.0096, 0.2105], ["O", 0.5371, 0.1355, 0.7775], ["O", 0.4077, 0.7832, 0.3743], ["Ga", 0.6995, 0.442, 0.1164], ["O", 0.8458, 0.6327, 0.2521], ["Y", 0.8859, 0.5968, 0.6565], ["Ga", 0.87, 0.3334, 0.6804], ["Ga", 0.1538, 0.256, 0.1678], ["Y", 0.404, 0.0881, 0.9099], ["Y", 0.9897, 0.0971, 0.7117], ["Y", 0.4921, 0.6386, 0.3003], ["N", 0.7254, 0.2886, 0.4522], ["O", 0.9256, 0.398, 0.3286], ["Ga", 0.7462, 0.697, 0.1487], ["O", 0.4357, 0.4711, 0.2439], ["Y", 0.9233, 0.7632, 0.363], ["Y", 0.2258, 0.7749, 0.3538], ["O", 0.5737, 0.817, 0.5843], ["O", 0.1909, 0.5473, 0.7743], ["N", 0.676, 0.3277, 0.2173], ["N", 0.5683, 0.3408, 0.6767], ["Y", 0.6243, 0.1533, 0.1175], ["N", 0.0718, 0.8995, 0.7053], ["Y", 0.8368, 0.2406, 0.2899], ["O", 0.6356, 0.5849, 0.1674], ["Y", 0.2674, 0.0341, 0.1647], ["N", 0.3054, 0.2724, 0.5945], ["Ga", 0.28, 0.1058, 0.6082], ["Y", 0.7848, 0.4989, 0.4077], ["N", 0.0708, 0.6248, 0.041], ["O", 0.1957, 0.8721, 0.2049], ["O", 0.6155, 0.9171, 0.7865], ["N", 0.1295, 0.0831, 0.5606], ["Y", 0.1308, 0.4727, 0.9443], ["Y", 0.3351, 0.3833, 0.4177], ["O", 0.7987, 0.4482, 0.5902], ["O", 0.6088, 0.0927, 0.5435], ["O", 0.1381, 0.3167, 0.8316], ["O", 0.1533, 0.3946, 0.4611], ["O", 0.0867, 0.3792, 0.1054], ["Ga", 0.6828, 0.742, 0.491], ["Y", 0.127, 0.7121, 0.7063], ["O", 0.7164, 0.6051, 0.7527], ["O", 0.7109, 0.2233, 0.9512], ["N", 0.9015, 0.9182, 0.2187], ["O", 0.8661, 0.9704, 0.8753], ["O", 0.8295, 0.151, 0.1234], ["N", 0.7963, 0.1901, 0.6909], ["N", 0.322, 0.4822, 0.9717], ["Y", 0.4904, 0.8668, 0.08], ["Y", 0.0742, 0.2208, 0.4461], ["O", 0.8149, 0.6985, 0.0103], ["Ga", 0.6075, 0.3022, 0.3563], ["Y", 0.2076, 0.7764, 0.0469], ["Ga", 0.9734, 0.7259, 0.9666], ["N", 0.5929, 0.6051, 0.4553], ["O", 0.5693, 0.0233, 0.996], ["O", 0.859, 0.9566, 0.6488], ["Y", 0.3496, 0.6212, 0.8373], ["O", 0.2238, 0.7935, 0.5508], ["O", 0.6752, 0.0683, 0.2893], ["Ga", 0.4246, 0.3143, 0.2058], ["Y", 0.1516, 0.3921, 0.668], ["Ga", 0.9212, 0.8662, 0.7647], ["Y", 0.9497, 0.0109, 0.0335], ["O", 0.2399, 0.7804, 0.8456], ["N", 0.8276, 0.6716, 0.4972], ["O", 0.4952, 0.7075, 0.9413], ["Y", 0.4963, 0.0605, 0.3793], ["O", 0.6579, 0.824, 0.1808], ["N", 0.4645, 0.2471, 0.3494], ["N", 0.8504, 0.4262, 0.0601], ["O", 0.9198, 0.1109, 0.4081], ["O", 0.0079, 0.2787, 0.6197], ["O", 0.3274, 0.9395, 0.0123], ["N", 0.4684, 0.6256, 0.7003], ["Ga", 0.8531, 0.2715, 0.0177], ["Ga", 0.2012, 0.9386, 0.8008], ["Ga", 0.4285, 0.272, 0.6899], ["Y", 0.573, 0.3196, 0.8802], ["N", 0.3267, 0.0194, 0.746], ["O", 0.0646, 0.572, 0.5881], ["O", 0.3795, 0.0228, 0.5121], ["O", 0.3882, 0.7084, 0.1419], ["N", 0.2393, 0.1968, 0.035], ["N", 0.1026, 0.1279, 0.254], ["O", 0.914, 0.444, 0.7871], ["Ga", 0.6701, 0.2417, 0.5981], ["Ga", 0.1373, 0.5505, 0.4518], ["O", 0.3888, 0.2755, 0.8436], ["O", 0.2966, 0.5801, 0.4438], ["Ga", 0.7484, 0.9329, 0.2577], ["Y", 0.4696, 0.5547, 0.0621], ["Y", 0.4113, 0.7188, 0.5472], ["Y", 0.5979, 0.7407, 0.79], ["Y", 0.7806, 0.0355, 0.5089], ["Y", 0.7065, 0.0647, 0.8363], ["O", 0.048, 0.8613, 0.9986], ["O", 0.7459, 0.8728, 0.4096]]}, "structure_after_r2scan": {"lattice_angstrom": [[12.044, 0.104, 0.411], [0.104, 11.45, 0.169], [0.411, 0.169, 11.961]], "sites_fractional": [["Y", 0.9759, 0.505, 0.1786], ["Ga", 0.0021, 0.0081, 0.3042], ["Ga", 0.12, 0.9298, 0.5495], ["Ga", 0.1233, 0.1975, 0.9248], ["Y", 0.6083, 0.5474, 0.6311], ["O", 0.6252, 0.4686, 0.9739], ["O", 0.2753, 0.2828, 0.2437], ["N", 0.4687, 0.2469, 0.0509], ["Y", 0.7998, 0.5405, 0.9121], ["Y", 0.5117, 0.0147, 0.6628], ["O", 0.1066, 0.0518, 0.8679], ["N", 0.9523, 0.7013, 0.8079], ["Ga", 0.3379, 0.3197, 0.9912], ["O", 0.0784, 0.6338, 0.3363], ["O", 0.9651, 0.1947, 0.9392], ["O", 0.0586, 0.8905, 0.4136], ["O", 0.4508, 0.0055, 0.2121], ["O", 0.5476, 0.1322, 0.7975], ["O", 0.4069, 0.7914, 0.3741], ["Ga", 0.6886, 0.4355, 0.12], ["O", 0.8418, 0.6305, 0.258], ["Y", 0.8839, 0.5996, 0.6578], ["Ga", 0.8578, 0.3314, 0.685], ["Ga", 0.1502, 0.2513, 0.1665], ["Y", 0.4036, 0.083, 0.9164], ["Y", 0.9967, 0.0985, 0.7188], ["Y", 0.475, 0.6197, 0.3223], ["N", 0.7014, 0.3221, 0.4414], ["O", 0.9207, 0.3802, 0.3281], ["Ga", 0.7438, 0.6945, 0.1583], ["O", 0.4383, 0.4494, 0.2465], ["Y", 0.9297, 0.7614, 0.3606], ["Y", 0.23, 0.7629, 0.3503], ["O", 0.581, 0.8801, 0.5191], ["O", 0.2155, 0.5442, 0.7642], ["N", 0.6528, 0.3053, 0.205], ["N", 0.5581, 0.3648, 0.6809], ["Y", 0.6227, 0.132, 0.1119], ["N", 0.0838, 0.9, 0.7079], ["Y", 0.8156, 0.2305, 0.2855], ["O", 0.6288, 0.5852, 0.1731], ["Y", 0.2752, 0.0393, 0.1777], ["N", 0.3087, 0.2786, 0.5959], ["Ga", 0.2809, 0.1076, 0.61], ["Y", 0.7833, 0.5014, 0.4132], ["N", 0.0725, 0.62, 0.0431], ["O", 0.1951, 0.8737, 0.2096], ["O", 0.6533, 0.9227, 0.7314], ["N", 0.1361, 0.0926, 0.557], ["Y", 0.1461, 0.4749, 0.9436], ["Y", 0.3235, 0.3599, 0.4036], ["O", 0.7954, 0.4514, 0.594], ["O", 0.6061, 0.1181, 0.5393], ["O", 0.1371, 0.3218, 0.829], ["O", 0.1439, 0.3812, 0.4551], ["O", 0.0855, 0.3753, 0.1006], ["Ga", 0.6844, 0.7551, 0.4737], ["Y", 0.1346, 0.7045, 0.7038], ["O", 0.7144, 0.6178, 0.7631], ["O", 0.713, 0.2178, 0.9496], ["N", 0.9163, 0.9178, 0.2134], ["O", 0.8722, 0.9669, 0.8773], ["O", 0.8273, 0.1418, 0.1194], ["N", 0.7759, 0.1935, 0.6841], ["N", 0.3287, 0.4853, 0.9752], ["Y", 0.4899, 0.8561, 0.0977], ["Y", 0.0431, 0.2237, 0.4426], ["O", 0.8184, 0.6977, 0.0176], ["Ga", 0.5891, 0.2981, 0.3533], ["Y", 0.2029, 0.7804, 0.0512], ["Ga", 0.976, 0.7191, 0.968], ["N", 0.6005, 0.6175, 0.452], ["O", 0.5784, 0.9917, 0.9856], ["O", 0.8844, 0.9618, 0.653], ["Y", 0.3607, 0.6324, 0.8342], ["O", 0.2227, 0.7935, 0.5424], ["O", 0.6762, 0.0675, 0.2859], ["Ga", 0.4336, 0.2883, 0.2017], ["Y", 0.1482, 0.3891, 0.663], ["Ga", 0.9341, 0.8623, 0.7687], ["Y", 0.9535, 0.0103, 0.0282], ["O", 0.2402, 0.7788, 0.8489], ["N", 0.8247, 0.6795, 0.5049], ["O", 0.4878, 0.71, 0.953], ["Y", 0.5089, 0.0284, 0.3826], ["O", 0.6674, 0.8333, 0.1867], ["N", 0.4578, 0.2213, 0.3492], ["N", 0.8421, 0.4231, 0.0669], ["O", 0.8978, 0.1055, 0.4113], ["O", 0.0001, 0.2795, 0.6281], ["O", 0.3336, 0.9352, 0.0274], ["N", 0.485, 0.6878, 0.7007], ["Ga", 0.8468, 0.2687, 0.0137], ["Ga", 0.2039, 0.9385, 0.7996], ["Ga", 0.4162, 0.3059, 0.6913], ["Y", 0.5742, 0.3136, 0.8756], ["N", 0.3298, 0.0262, 0.7518], ["O", 0.069, 0.5682, 0.5892], ["O", 0.3845, 0.0023, 0.5269], ["O", 0.385, 0.6981, 0.168], ["N", 0.2339, 0.1903, 0.0297], ["N", 0.0997, 0.1294, 0.2649], ["O", 0.8944, 0.4393, 0.7893], ["Ga", 0.6625, 0.2633, 0.5901], ["Ga", 0.1351, 0.5416, 0.4457], ["O", 0.3881, 0.2792, 0.8438], ["O", 0.2918, 0.5664, 0.4178], ["Ga", 0.7644, 0.9369, 0.2545], ["Y", 0.4644, 0.5522, 0.0726], ["Y", 0.414, 0.7953, 0.5496], ["Y", 0.6061, 0.7602, 0.8129], ["Y", 0.7703, 0.0164, 0.5345], ["Y", 0.7139, 0.0603, 0.8338], ["O", 0.0511, 0.8559, 0.9948], ["O", 0.7721, 0.8782, 0.4018]]}, "run_times": ["r²SCAN and HSE06 on the channel's crystal in our DFT code (8 atoms): 8 s on 16 vCPUs (Intel Xeon).", "melt, quench and vibrations of the glass with PET-MAD, 6 runs (115 atoms): 1,914 to 2,595 s each on 4 vCPUs (AMD EPYC).", "r²SCAN relaxation of the glass in our DFT code, 6 runs (115 atoms): 233 to 635 s each on 16 vCPUs (Intel Xeon).", "levels of the glass in our DFT code, once with HSE06 and twice with dielectric-dependent PBE0, 6 runs (115 atoms): 401 to 928 s each on 16 vCPUs (Intel Xeon).", "melt and quench of the insulator on the channel with PET-MAD, 10 runs (282 atoms): 1,161 to 1,772 s each on 16 vCPUs (AMD EPYC).", "r²SCAN relaxation of the stack in our DFT code, 10 runs (378 atoms): 266 to 667 s each on 16 vCPUs (Intel Xeon)."]}